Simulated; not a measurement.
{"series": "Loss of an alkene from NHtBu in MCl2(NHtBu), in the gas", "what_changes": "the central atom, M", "about": "These values are gathered from the members' own records, and the series may have further members that aren't given here. A pair of members is compared in the methods that have both. The methods disagree on it if two put it in opposite orders, each by more than any stated margin, and it's otherwise too close to tell if one is within that margin. Signs are counted likewise. A percentage is null where the mean size is within the margin. Agreement between methods doesn't show that they're right.", "quantities": [{"quantity": "the reaction's enthalpy at 298 K, in kJ/mol", "methods_and_checks": ["Single points, in Gaussian bases, on PBE0-D3(BJ) structures, with shared vibrational and spin–orbit terms. CCSD(T) is in a triple-zeta basis, with MP2's correction to quadruple zeta. A member may never have been made. The check that follows covers only the members that are marked as within it. On 16 measured enthalpies of reductive elimination (of H2, CH4, SiH4 or a halogen, mostly from groups 13 and 14), ωB97M-V is off by a mean of 11 kJ/mol (3.7%), and passes the marks that were set beforehand."], "members": [{"member": "BCl2(NHtBu)", "ωB97M-V": 63.6, "PBE0-D3(BJ)": 68.9, "r²SCAN-D4": 61.0, "ωB97M(2)": 67.1, "CCSD(T)": 64.6}, {"member": "AlCl2(NHtBu)", "ωB97M-V": 58.4, "PBE0-D3(BJ)": 65.2, "r²SCAN-D4": 57.7, "ωB97M(2)": 61.6, "CCSD(T)": 57.9}, {"member": "GaCl2(NHtBu)", "ωB97M-V": 63.8, "PBE0-D3(BJ)": 70.1, "r²SCAN-D4": 63.0, "ωB97M(2)": 67.9, "CCSD(T)": 65.2}, {"member": "InCl2(NHtBu)", "note": "ωB97M-V's barrier is 27 kJ/mol above CCSD(T)'s 284 (both electronic), so the main value is unsure. Its own record has more doubts.", "ωB97M-V": 65.4, "PBE0-D3(BJ)": 71.9, "r²SCAN-D4": 65.7, "ωB97M(2)": 70.0, "CCSD(T)": 67.9}], "agreement": {"margin": 4.0, "all methods": {"on_each_member's_sign": {"agree": 4, "disagree": 0}, "on_each_pair's_order": {"agree": 2, "disagree": 0, "too_close_to_tell": 4}}, "PBE0-D3(BJ) against ωB97M-V": {"on_each_member's_sign": {"agree": 4, "disagree": 0}, "on_each_pair's_order": {"agree": 2, "disagree": 0, "too_close_to_tell": 4}, "mean_difference": 6.23, "mean_absolute_difference_as_percent_of_the_mean_size": 9.9, "mean_absolute_difference_in_changes_between_members_as_percent_of_their_mean_size": null}, "r²SCAN-D4 against ωB97M-V": {"on_each_member's_sign": {"agree": 4, "disagree": 0}, "on_each_pair's_order": {"agree": 2, "disagree": 0, "too_close_to_tell": 4}, "mean_difference": -0.95, "mean_absolute_difference_as_percent_of_the_mean_size": 1.8, "mean_absolute_difference_in_changes_between_members_as_percent_of_their_mean_size": null}, "ωB97M(2) against ωB97M-V": {"on_each_member's_sign": {"agree": 4, "disagree": 0}, "on_each_pair's_order": {"agree": 3, "disagree": 0, "too_close_to_tell": 3}, "mean_difference": 3.85, "mean_absolute_difference_as_percent_of_the_mean_size": 6.1, "mean_absolute_difference_in_changes_between_members_as_percent_of_their_mean_size": null}, "CCSD(T) against ωB97M-V": {"on_each_member's_sign": {"agree": 4, "disagree": 0}, "on_each_pair's_order": {"agree": 3, "disagree": 0, "too_close_to_tell": 3}, "mean_difference": 1.1, "mean_absolute_difference_as_percent_of_the_mean_size": 2.1, "mean_absolute_difference_in_changes_between_members_as_percent_of_their_mean_size": null}}}, {"quantity": "the saddle point's enthalpy over the separate reactants at 298 K, in kJ/mol", "methods_and_checks": ["Single points, in Gaussian bases, on PBE0-D3(BJ) structures, with shared vibrational and spin–orbit terms. CCSD(T) is in a triple-zeta basis, with MP2's correction to quadruple zeta. A member may never have been made. The check that follows covers only the members that are marked as within it. A check on 9 measured activation energies (of β-hydride elimination from alkyls of B, Al and Ga, and of the decay of SiH4, Si2H6 and GeH4) missed its marks, as only 5 gave a saddle in PBE0. With ωB97M-V added for such saddles, 9 of the same cases give one, and ωB97M-V is off by a mean of 10 kJ/mol (6.3%), and most on Si2H6, whose saddle lies under its products. Its changes between like molecules are 83% off, and too few are clear for a verdict."], "members": [{"member": "BCl2(NHtBu)", "ωB97M-V": 294.7, "PBE0-D3(BJ)": 288.3, "r²SCAN-D4": 269.6, "ωB97M(2)": 303.3, "CCSD(T)": 307.8}, {"member": "AlCl2(NHtBu)", "ωB97M-V": 302.0, "PBE0-D3(BJ)": 289.7, "r²SCAN-D4": 272.3, "ωB97M(2)": 305.9, "CCSD(T)": 308.2}, {"member": "GaCl2(NHtBu)", "ωB97M-V": 291.3, "PBE0-D3(BJ)": 277.8, "r²SCAN-D4": 257.5, "ωB97M(2)": 294.0, "CCSD(T)": 295.9}, {"member": "InCl2(NHtBu)", "note": "ωB97M-V's barrier is 27 kJ/mol above CCSD(T)'s 284 (both electronic), so the main value is unsure. In ωB97M-V, the saddle is a mixture of spins (⟨S²⟩ is 0.24, against 0.00 for a pure singlet), and its energy isn't corrected for that.", "ωB97M-V": 295.0, "PBE0-D3(BJ)": 254.2, "r²SCAN-D4": 234.5, "ωB97M(2)": 290.5, "CCSD(T)": 268.4}], "agreement": {"margin": 4.0, "all methods": {"on_each_member's_sign": {"agree": 4, "disagree": 0}, "on_each_pair's_order": {"agree": 2, "disagree": 0, "too_close_to_tell": 4}}, "PBE0-D3(BJ) against ωB97M-V": {"on_each_member's_sign": {"agree": 4, "disagree": 0}, "on_each_pair's_order": {"agree": 2, "disagree": 0, "too_close_to_tell": 4}, "mean_difference": -18.2, "mean_absolute_difference_as_percent_of_the_mean_size": 6.2, "mean_absolute_difference_in_changes_between_members_as_percent_of_their_mean_size": 322.2}, "r²SCAN-D4 against ωB97M-V": {"on_each_member's_sign": {"agree": 4, "disagree": 0}, "on_each_pair's_order": {"agree": 2, "disagree": 0, "too_close_to_tell": 4}, "mean_difference": -37.3, "mean_absolute_difference_as_percent_of_the_mean_size": 12.6, "mean_absolute_difference_in_changes_between_members_as_percent_of_their_mean_size": 340.4}, "ωB97M(2) against ωB97M-V": {"on_each_member's_sign": {"agree": 4, "disagree": 0}, "on_each_pair's_order": {"agree": 2, "disagree": 0, "too_close_to_tell": 4}, "mean_difference": 2.67, "mean_absolute_difference_as_percent_of_the_mean_size": 1.7, "mean_absolute_difference_in_changes_between_members_as_percent_of_their_mean_size": 125.0}, "CCSD(T) against ωB97M-V": {"on_each_member's_sign": {"agree": 4, "disagree": 0}, "on_each_pair's_order": {"agree": 2, "disagree": 0, "too_close_to_tell": 4}, "mean_difference": -0.675, "mean_absolute_difference_as_percent_of_the_mean_size": 4.3, "mean_absolute_difference_in_changes_between_members_as_percent_of_their_mean_size": 372.5}}}]}